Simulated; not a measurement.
{"material": "amorphous W₅₉Cu₄₁", "nominal_atomic_percent": {"Cu": 41.0, "W": 59.0}, "how_its_cells_were_made": "The learned potential PET-MAD-S 1.6 cooled 6 melts of about 100 atoms (starting temperature 2300 to 2800 K) at 18 to 60 K/ps, with its pressure corrected to DFT's, to 45% of their starting temperature, and then to 300 K in a few ps. VASP, in r²SCAN at one k-point, without spin, then relaxed each glass's atoms and volume at 0 K. So fast a quench leaves more disorder than a real glass has, and the composition may really crystallise or unmix.", "cell": "Number 3 of 5. One cell's values scatter about the glass's.", "atoms_in_the_cell": {"Cu": 42, "W": 60}, "structure": {"method": "A learned potential's quench, relaxed in r²SCAN by VASP.", "cubic_cell_side_angstrom": 11.395, "positions_angstrom": {"Cu": [[3.49, 4.72, 3.0], [1.9, 6.7, 1.98], [10.73, 7.68, 10.76], [10.94, 3.19, 8.93], [3.53, 7.08, 4.02], [5.36, 0.61, 0.36], [6.57, 9.72, 1.31], [10.43, 4.4, 3.62], [0.91, 4.36, 2.18], [0.32, 5.81, 0.39], [6.06, 3.87, 3.66], [0.01, 1.75, 7.05], [7.77, 5.16, 2.29], [5.4, 8.64, 3.11], [4.14, 6.69, 1.48], [7.54, 10.0, 3.76], [9.07, 6.49, 0.54], [9.63, 8.88, 8.83], [10.54, 11.06, 8.09], [8.42, 3.01, 3.47], [1.43, 5.64, 4.01], [4.28, 8.87, 0.61], [0.98, 3.59, 5.03], [7.88, 0.07, 0.31], [3.62, 0.2, 3.95], [5.52, 11.18, 2.74], [9.71, 10.94, 3.36], [7.7, 0.74, 2.77], [2.93, 3.45, 9.46], [10.04, 5.08, 10.16], [9.98, 11.18, 10.56], [5.41, 4.63, 1.33], [6.7, 1.27, 9.86], [1.15, 4.96, 9.69], [5.96, 1.49, 4.47], [10.77, 1.78, 3.92], [3.06, 9.1, 2.91], [2.25, 2.53, 7.37], [5.17, 2.96, 10.84], [5.81, 6.26, 3.28], [0.71, 4.53, 7.25], [8.17, 10.89, 9.01]], "W": [[6.28, 5.94, 7.49], [10.56, 6.81, 2.66], [0.03, 6.82, 8.36], [0.58, 9.65, 9.8], [4.01, 1.12, 9.08], [4.49, 7.84, 6.5], [1.07, 10.89, 3.16], [3.07, 10.32, 10.29], [7.94, 7.76, 2.5], [9.82, 3.32, 5.8], [5.94, 10.12, 10.16], [8.16, 5.56, 4.89], [6.88, 7.88, 5.2], [10.77, 6.09, 5.57], [4.81, 7.84, 9.45], [5.62, 10.23, 5.43], [1.74, 11.1, 7.56], [4.11, 0.9, 6.38], [1.96, 6.81, 6.1], [8.93, 1.66, 7.79], [2.57, 9.7, 5.52], [0.82, 8.3, 4.03], [4.36, 10.11, 7.82], [8.89, 7.37, 6.95], [6.52, 0.89, 7.29], [0.5, 3.01, 0.02], [9.95, 1.37, 1.5], [4.69, 3.44, 7.57], [1.67, 1.2, 5.19], [8.6, 10.05, 6.43], [10.12, 9.33, 1.44], [2.94, 1.79, 0.05], [11.34, 8.78, 6.75], [7.49, 4.63, 11.13], [7.11, 3.63, 8.74], [8.24, 8.86, 10.94], [3.72, 2.91, 4.87], [9.0, 2.35, 10.62], [3.17, 11.1, 1.5], [0.7, 0.21, 0.57], [9.14, 4.82, 7.71], [1.26, 8.89, 0.94], [8.42, 1.0, 5.31], [6.44, 7.13, 0.42], [4.99, 5.32, 10.04], [9.81, 3.97, 1.2], [2.43, 7.11, 10.6], [3.27, 5.75, 8.11], [2.85, 4.51, 0.44], [7.16, 2.52, 1.13], [11.05, 10.94, 5.45], [4.45, 2.31, 2.19], [7.07, 3.41, 6.07], [1.05, 1.16, 9.55], [2.29, 8.39, 8.24], [1.92, 2.09, 2.66], [7.87, 6.7, 9.46], [9.54, 8.41, 4.46], [6.79, 8.87, 7.93], [4.66, 5.26, 5.59]]}}, "density": {"method": "The volume that VASP's r²SCAN gave after the learned potential's quench.", "known_error": "Against 31 measured amorphous metals it was 3% high on average, and its root-mean-square error in a change was 9%.", "g_per_cm3": 15.4}, "resistivity": {"method": "Calculated by the Kubo–Greenwood formula, in r²SCAN without spin, by our plane-wave PAW DFT code, at 500 eV on a shifted 3×3×3 mesh. The formula's delta function is broadened to a half-width of 0.1 eV at 1/e of its height. The conductivity is averaged over the axes. The structure is VASP's relaxed one, with no thermal motion, so the temperature enters only by the Fermi function. Spin–orbit coupling, localisation beyond the cell, and a real sample's impurities, voids and surfaces are left out.", "known_error": "It narrowly missed our bar on 93 measured amorphous metals with under 40% of Mn, Fe and Co. It was about 10% low on average, and the root-mean-square error of the logarithm was 26% (32% among films), against 53% for one constant. By a split made afterwards, the 71 that are based on transition metals give 21% against 28%, with 83% of clearly different pairs in the right order, where our bar is 85%. All ten that measure over 300 µΩ cm came out at 0.4 to 0.7 of that. Only one of the 93 held nitrogen, and none was a boride or phosphide of an early transition metal.", "cautions": ["Some of these results are doubtful; see the notes after them."], "at_300_k_microohm_cm": 156.0, "at_other_broadenings_microohm_cm": {"0.05 eV": 172.0, "0.2 eV": 152.0, "0.4 eV": 141.0}, "notes_on_the_results": {"cautions": ["In this cell, the program found no broadening at which the conductivity is level at 300 K.", "Among the checked alloys that were calculated at 100 to 200 µΩ cm, one constant did as well as this method (22%), so a small difference from another such alloy may not be real."]}}, "density_of_states": {"method": "Our sums over the same levels, in r²SCAN without spin, by our plane-wave PAW DFT code, each broadened by exp(−x²/s²) with s = 0.15 eV, and counting both spins.", "known_error": "It wasn't checked against measurements. A measured Sommerfeld coefficient is larger than the bare one, by the electrons' coupling to vibrations and spins.", "at_the_fermi_level_per_ev_and_atom": 0.6}, "run_times": ["r²SCAN ground state and Kubo–Greenwood sums in our DFT code (102 atoms): 305 s on 16 vCPUs (AMD EPYC)."]}